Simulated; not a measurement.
{"formula": "Lu4Hf3O12", "space_group": "P-1", "property": "relaxed structure and formation energy", "method": {"name": "r²SCAN", "program": "dft", "known_error": "On oxides and halides in our tests, it missed measured formation enthalpies by 0.07 eV per atom and volumes by 1% on average. Its competing phases and elements may have used one too. Put on one zero, their energies agreed within 0.13 meV per atom in nine of ten, but about one magnetic run in fifty ended in another state."}, "notes": ["A learned potential took the relaxation's first steps, and DFT finished it. No distortion of lower symmetry was looked for, except any that an order of spins or orbitals brings, so the crystal may be unstable against one.", "The values with spin–orbit coupling rest on a further run, with no atom moved. All the others leave it out.", "The hull is built from a list of measured and predicted phases of these elements, in the same method. Most of those were relaxed by a learned potential and then loosely by DFT, which in a few left the potential's cell as it was.", "In our tests the cohesive energies of 22 transition metals missed by 0.4 eV per atom on average, and a compound carries its elements' errors in proportion.", "A label such as Lu1 counts that element's sites, in the structure's order.", "The formation energy is relative to hcp Lu (ferromagnetic in r²SCAN, unlike the real metal; the moments lower that metal by about 25 meV per Lu atom), hcp Hf and O₂ molecules.", "The gap in r²SCAN is typically 20 to 30% too narrow, by our tests.", "With spin–orbit coupling a gap in r²SCAN is usually too narrow, so it needn't be nearer the real one than the gap without."], "values": {"formation_energy_eV_per_atom": -3.854, "energy_above_hull_meV_per_atom": 0, "cohesive_energy_eV_per_atom": 7.56, "band_gap_eV": 5.04, "gap_is_direct": true, "least_direct_gap_eV": 5.04, "density_g_per_cm3": 9.88, "volume_Å3_per_atom": 12.63, "magnetic_order": "none", "formation_energy_with_spin_orbit_eV_per_atom": -3.849, "band_gap_with_spin_orbit_eV": 4.89, "least_direct_gap_with_spin_orbit_eV": 4.89, "dimensions_of_bonding": 3, "is_polar": false, "nearest_neighbours_Å": {"Hf–O": 2.04, "Lu–O": 2.17}, "neighbours": {"Lu1 and Lu2": "7 O at 2.17 to 2.54 Å", "Hf1 and Hf2": "6 O at 2.04 to 2.19 Å", "O1": "2 Hf at 2.07 and 2.08 Å and 1 Lu at 2.25 Å", "O2 and O3": "2 Hf at 2.08 to 2.19 Å and 2 Lu at 2.17 to 2.54 Å", "O4, O5 and O6": "1 Hf at 2.04 to 2.15 Å and 3 Lu at 2.18 to 2.42 Å"}, "shortest_distances_of_other_pairs_Å": {"Hf–Hf": 3.39, "Lu–Hf": 3.41, "Lu–Lu": 3.49}, "lowest_mixture_of_other_formulas": [{"formula": "Lu2Hf5O13", "space_group": "P1", "share_of_atoms": 0.632, "formation_energy_eV_per_atom": -3.819, "structure_is_from": "our own calculations"}, {"formula": "Lu2O3", "space_group": "Ia-3", "share_of_atoms": 0.368, "formation_energy_eV_per_atom": -3.86, "structure_is_from": "the Materials Project"}], "energy_above_that_mixture_meV_per_atom": -20}, "structure": {"cell": {"a": 6.237, "b": 6.259, "c": 6.438, "alpha": 99.86, "beta": 98.75, "gamma": 99.48}, "sites": [["Lu", "2i", 0.3063, 0.1349, 0.6112], ["Lu", "2i", 0.3882, 0.6986, 0.8662], ["Hf", "1a", 0, 0, 0], ["Hf", "2i", 0.1509, 0.6039, 0.3291], ["O", "2i", 0.0284, 0.6771, 0.8864], ["O", "2i", 0.0822, 0.9185, 0.3075], ["O", "2i", 0.1721, 0.4267, 0.5736], ["O", "2i", 0.3157, 0.0699, 0.941], ["O", "2i", 0.4142, 0.5812, 0.1787], ["O", "2i", 0.4149, 0.8116, 0.5681]], "relaxed_in": "r²SCAN", "before_relaxation": {"source": "a guess, made by putting other elements into another crystal's structure, and relaxing or resizing it with learned potentials", "space_group": "P-1", "cell": {"a": 6.248, "b": 6.259, "c": 6.392, "alpha": 99.7, "beta": 98.93, "gamma": 99.49}, "sites": [["Lu", "2i", 0.3063, 0.1355, 0.6091], ["Lu", "2i", 0.3895, 0.6991, 0.8656], ["Hf", "1a", 0, 0, 0], ["Hf", "2i", 0.1495, 0.6039, 0.3262], ["O", "2i", 0.0294, 0.6769, 0.8901], ["O", "2i", 0.0817, 0.9192, 0.3089], ["O", "2i", 0.1728, 0.4286, 0.5746], ["O", "2i", 0.3152, 0.0697, 0.9404], ["O", "2i", 0.4138, 0.5808, 0.1785], ["O", "2i", 0.4145, 0.8123, 0.567]]}}, "notes_on_the_results": {"notes": ["Through its 7 O, Lu1 shares edges with 5 Lu and 4 Hf, and corners with 1 Lu and 2 Hf. Through its 7 O, Lu2 shares edges with 5 Lu and 3 Hf, and corners with 1 Lu and 3 Hf. Through its 6 O, Hf1 shares edges with 4 Lu, and corners with 4 Lu and 4 Hf (Hf–O–Hf 120 to 139°). Through its 6 O, Hf2 shares edges with 5 Lu and 1 Hf, and corners with 3 Lu and 2 Hf (Hf–O–Hf 120 to 139°).", "Another structure of this formula, one from the Materials Project in space group P-1 too, lies 5 meV per atom above the crystal, which counts as a tie, and has nearly the same volume.", "The relaxed crystal is itself among the listed phases, one built by analogy with a form of Lu₄Zr₃O₁₂.", "No moments survive from a start with parallel spins.", "The band gap is direct, at Γ."]}, "run_times": {"relaxation_and_ground_state": ["The learned potential PET-MAD, first guess at the structure, which DFT may not use (19 atoms): 13 s on 4 vCPUs (AMD EPYC).", "r²SCAN single point, 2 runs (19 atoms): 12 s (48 k-points, spin-polarised) and 19 s (180 k-points) on 16 vCPUs (AMD EPYC).", "r²SCAN single point (19 atoms, 36 k-points): 15 s on 4 vCPUs (AMD EPYC).", "r²SCAN relaxation (19 atoms, 48 k-points, 5 steps): 10 s on 16 vCPUs (AMD EPYC).", "r²SCAN single point with band energies, 2 runs (19 atoms, 48 k-points): 12 s (bands at 52 k-points) and 19 s (bands at 154 k-points) on 16 vCPUs (AMD EPYC).", "r²SCAN+SOC single point with band energies, 2 runs (19 atoms, 36 k-points): 23 s (bands at 11 k-points) and 28 s (with a search for the band edges over many further k-points) on 16 vCPUs (AMD EPYC).", "Together these used 35 vCPU-minutes."]}}